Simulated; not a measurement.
{"formula": "UFeAs2", "space_group": "P4/nmm", "property": "altermagnetism and spin splitting", "method": {"name": "r²SCAN", "program": "dft", "known_error": "Its classing of a given order agreed with a second analysis for all 137 antiferromagnets in our tests, so it is as sure as the calculated order and structure."}, "notes": ["In the calculated order, spins are parallel out to 2.80 Å, and opposed in all of the Fe–U pairs at 3.21 Å and in none of the Fe–Fe pairs at 3.97 Å. The real crystal's pattern can be another.", "The values leave out spin–orbit coupling.", "The remaining notes are on the crystal's structure and ground state.", "A partly filled 5f shell has several states in r²SCAN, and a calculation can end in one that is up to 0.1 eV per atom above the lowest, with another gap and another ranking of the magnetic orders. In our tests, r²SCAN's volumes for metals with moments on uranium ran from 4% too small to 7% too large.", "The moments on uranium are the spins alone, without the orbital moment, which opposes the spin and is usually as large or larger. The real moments on uranium, and their order, may be quite different, and in many such metals they vanish.", "DFT can miss strong correlation in the 5f bands of uranium, so the real states at the Fermi level may be quite different.", "In square sheets of Fe in tetrahedra, r²SCAN gives moments that are too large, and often a gap. Real crystals with such sheets are mostly metals, with smaller moments or, as in FeSe and LiFeAs, no magnetic order.", "r²SCAN can give a metal moments that are too large, or that the real one lacks, and can choose the wrong order."], "structure": {"origin_choice": 2, "cell": {"a": 3.966, "c": 9.575}, "sites": [["U", "2c", 0.25, 0.25, 0.2634], ["Fe", "2a", 0.75, 0.25, 0], ["As", "2b", 0.75, 0.25, 0.5], ["As", "2c", 0.25, 0.25, 0.8374]], "relaxed_in": "r²SCAN", "starting_structure": "a calculated one from the Materials Project"}, "values": {"is_altermagnet": false, "largest_spin_moment_within_a_sphere_μB": 2.94}, "ground_state": {"method": "r²SCAN", "program": "dft", "energy_above_hull_meV_per_atom": 0, "magnetic_order": "antiferromagnetic"}, "notes_on_the_results": {"notes": ["It isn't an altermagnet, since a translation takes one spin's atoms to the other's, which makes the two spins' bands the same at every k-point. None of the orders that were searched is one."]}}